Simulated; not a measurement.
{"formula": "YMgZn", "space_group": "P-62m", "property": "Bader charges", "method": {"name": "r²SCAN, with Bader's analysis of the density", "program": "our DFT code", "known_error": "In our tests on over 100 crystals, our DFT code's and VASP's mean charges of an element differed by 0.01 e in the median, and by about 0.3 e at most, in perchlorates, where our DFT code's match a calculation with all the electrons."}, "notes": ["Sites are numbered by element in the order of the structure's list, and are given only where an element's atoms differ by 0.05 e or more.", "A Bader charge is not an oxidation state: in a salt it's usually smaller, and in an alloy it also counts how the atoms share the space.", "Our own script averages the atoms' charges, and gives any maximum of the density on a bond between two like atoms of a non-metal or metalloid to those atoms.", "Electrons between the atoms, as in an electride, count as an atom's unless the density has a maximum there."], "structure": {"cell": {"a": 7.583, "c": 4.09}, "sites": [["Y", "3f", 0.4135, 0, 0], ["Mg", "3g", 0.7542, 0, 0.5], ["Zn", "1a", 0, 0, 0], ["Zn", "2d", "1/3", "2/3", 0.5]], "relaxed_in": "r²SCAN", "starting_structure": "a calculated one from the Materials Project"}, "values": {"mean_charges_e": {"Y": 1.49, "Mg": 1.22, "Zn": -2.71}, "charges_of_unlike_sites_e": {"Zn1": -2.99, "Zn2": -2.57}, "mean_basin_volumes_Å3": {"Y": 18.9, "Mg": 9.5, "Zn": 39.5}}, "ground_state": {"method": "r²SCAN", "program": "our DFT code", "energy_above_hull_meV_per_atom": 0, "magnetic_order": "none"}, "run_times": {"this_property": ["Our DFT code, r²SCAN single point with Bader charges (9 atoms, 588 k-points): 43 s on 4 vCPUs (AMD EPYC)."]}}